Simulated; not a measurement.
{"formula": "Rb3CdF6", "space_group": "P2_1/c", "property": "orbital make-up of the electronic states", "method": {"name": "r²SCAN, with Löwdin's projections of the states", "program": "our DFT code", "known_error": "In our tests on 61 crystals, our DFT code and VASP agreed within 0.05 eV on a centre and 1 point on a share nine times in ten, but another choice of orbitals often changes a share by 10 to 60% of itself, and typically moves a centre by 0.1 eV, or by 0.3 for an early metal's d and 0.7 for a metal's p."}, "notes": ["Our DFT code projects the states on free atoms' orbitals, made orthogonal by Löwdin's method, and our own script averages over energy, so counts and shares are approximate.", "A shell's centre is the mean energy of the middle 80% of its filled states, over all its element's atoms, and its marks are the means around their 10% and 90% points. Its count includes its share of the bonds, so a formally empty shell has one too.", "What a shell has below the lowest energy that is counted, as in the 2s bands of N, O and F, is left out, so its count can be short.", "In our tests against measurement (in arXiv:1505.05245 and arXiv:2007.11150), r²SCAN put the d states of Zn and Cd 1.6 to 3.2 eV too high.", "Energies are from the Fermi level, and states are counted down to −12 eV, or −17 for Rb 4p and Cd 4d. A shell may have gaps between its marks, so its centre is a mean and needn't be a level. Weight in a distant band can pull a mark far out, and the centre too.", "Densities of states are of both spins, and are converged to about 5%, except beside narrow peaks and in dips. Those at the Fermi level are averaged over about 0.1 eV, so beside a steep edge they take in its tail.", "The empty d shell of Rb isn't projected on, though those of Ca, Sr and Ba are. So the other atoms' figures take in part of that weight, and can read up to about a fifth higher than they would beside one of those three.", "The rest of the states lies in shells that aren't named, such as most elements' outer s, or in no orbital, as between the atoms. Most metals' empty p shells aren't projected on, so their neighbours' counts and shares take in part of that weight.", "These states are calculated without spin–orbit coupling, which would split Rb 4p.", "The remaining notes are on the crystal's structure and ground state.", "Without a U, r²SCAN can turn an insulating oxide or halide with moments into a metal.", "r²SCAN can give a metal moments that are too large, or that the real one lacks, and can choose the wrong order."], "caution": "The crystal's structure or ground state is in some doubt; see the notes after the results.", "values": {"filled_shells": {"Rb 4p": {"electrons_per_atom": 6.0, "centre_eV": -7.65, "lower_mark_eV": -7.9, "upper_mark_eV": -7.3}, "Cd 4d": {"electrons_per_atom": 9.7, "centre_eV": -5.66, "lower_mark_eV": -6.1, "upper_mark_eV": -3.3}, "F 2p": {"electrons_per_atom": 5.7, "centre_eV": -1.55, "lower_mark_eV": -3.3, "upper_mark_eV": -0.9}}, "states_at_the_fermi_level_per_eV_per_atom": 0.83, "mean_states_per_eV_per_atom_in_ranges_from_the_fermi_level": {"−1.5 to 0 eV": 1.45, "−0.3 to 0 eV": 0.34, "0 to 0.3 eV": 0.33, "0 to 1.5 eV": 0.066}, "shares_at_the_fermi_level_percent": {"F 2p": 79, "Cd 4d": 18, "the rest": 2}, "states_at_the_fermi_level_per_eV_per_atom_of_its_element": {"Cd 4d": 1.51, "F 2p": 1.1}}, "structure": {"cell": {"a": 6.467, "b": 6.742, "c": 11.256, "beta": 125.13}, "sites": [["Rb", "2a", 0, 0, 0], ["Rb", "4e", 0.2322, 0.053, 0.7491], ["Cd", "2d", 0.5, 0, 0.5], ["F", "4e", 0.1909, 0.1783, 0.4561], ["F", "4e", 0.2655, 0.739, 0.4384], ["F", "4e", 0.3797, 0.0438, 0.2816]], "relaxed_in": "r²SCAN", "starting_structure": "a calculated one from the Alexandria database"}, "ground_state": {"method": "r²SCAN", "program": "our DFT code", "energy_above_hull_meV_per_atom": 28, "magnetic_order": "ferromagnetic", "kind_of_order_is_decided_in_this_method": false}, "notes_on_the_results": {"notes": ["Within 1.5 eV of the Fermi level the density of states, per eV and atom and averaged over about 0.1 eV, is highest (4.36) at −1.40 eV. It stays above half of that from −1.63 to −1.07 eV, which reaches beyond those 1.5 eV. Within 1.5 eV of the Fermi level it is lowest (0.000) at the upper end of that range.", "The remaining notes are on the crystal's structure and ground state.", "The magnetic order is undecided, since the lowest states are too close to rank with confidence."]}, "run_times": {"this_property": ["Our DFT code, r²SCAN single point with density of states (20 atoms, 144 k-points, 700-point k-mesh for the density of states, spin-polarised): 6.6 min on 16 vCPUs (Intel Xeon)."]}}